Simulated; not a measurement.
{"formula": "ThOs2Ge2", "space_group": "I4/mmm", "property": "band gap", "method": {"name": "HSE06, without phonons or spin–orbit coupling", "program": "dft", "known_error": "In our tests HSE06 closed several narrow gaps, of up to 0.3 eV, and an optical one of 0.75 eV. A zero can also be false where the real crystal has a lower symmetry."}, "values": {"band_gap_eV": 0.0, "band_gap_with_spin_orbit_eV": null}, "structure": {"cell": {"a": 4.305, "c": 9.925}, "sites": [["Th", "2a", 0, 0, 0], ["Os", "4d", 0, 0.5, 0.25], ["Ge", "4e", 0, 0, 0.3699]], "relaxed_in": "r²SCAN", "starting_structure": "a calculated one from the Materials Project"}, "ground_state": {"method": "r²SCAN", "program": "dft", "energy_above_hull_meV_per_atom": 11, "band_gap_eV": 0.0, "band_gap_with_spin_orbit_eV": 0.0, "magnetic_order": "none"}, "notes_on_the_results": {"notes": ["HSE06 with spin–orbit coupling wasn't run, since so plain a metal would have no gap with it either."]}, "run_times": {"this_property": ["HSE06 single point with band energies (5 atoms, 243 k-points, bands at 9 k-points): 2.2 min on 16 vCPUs (AMD EPYC)."]}}